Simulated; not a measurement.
{"formula": "K4PoSe", "space_group": "P4/mmm", "property": "electric field gradients and quadrupole couplings", "method": {"name": "r²SCAN+rVV10", "program": "dft", "known_error": "In our tests on 74 crystals, 83 quadrupole couplings of various elements lay typically 10% from the measured ones, and within 25% four times in five, though small ones can be far off."}, "notes": ["The gradients are for atoms at rest. Vzz is the tensor's principal value of largest size. A coupling is the size of eQVzz/h, for the isotope's tabulated quadrupole moment Q (Stone, IAEA, INDC(NDS)-0833, 2021).", "Spin–orbit coupling is left out, which can move the gradients at and beside Po. In our tests it moved some heavy elements' by next to nothing, and Bi's in Bi₂Se₃ by over half.", "We haven't compared a gradient at Po with measurement, so the known error doesn't cover it.", "The remaining notes are on the crystal's structure and ground state.", "Nearly all the compounds of Po from which the hull is built are copies of like elements' compounds, so a missing competing phase is likelier than usual.", "Without spin–orbit coupling, the gap in r²SCAN+rVV10 of a compound of Pb, Bi or Po can be far wider than the real one, as it is in PbTe and Bi₂Te₃.", "With spin–orbit coupling a gap in r²SCAN+rVV10 is usually too narrow, so it needn't be nearer the real one than the gap without."], "caution": "Some of these results are doubtful; see the notes after them.", "values": {"sites": {"K": {"Vzz_1e21_V_per_m2": -0.49, "asymmetry": 0.93, "Vzz_axis": "at right angles to c", "isotope": "39K", "quadrupole_coupling_size_MHz": 0.717, "highest_NQR_line_MHz": 0.406}, "Po": {"Vzz_1e21_V_per_m2": 8.03, "asymmetry": 0.0}, "Se": {"Vzz_1e21_V_per_m2": -1.88, "asymmetry": 0.0}}}, "structure": {"cell": {"a": 5.609, "c": 8.012}, "sites": [["K", "4i", 0, 0.5, 0.2668], ["Po", "1a", 0, 0, 0], ["Se", "1d", 0.5, 0.5, 0.5]], "relaxed_in": "r²SCAN+rVV10", "starting_structure": "a guess, made by putting other elements into another crystal's structure, with its cell estimated from like compounds, by learned potentials and a fit to DFT's volumes"}, "ground_state": {"method": "r²SCAN+rVV10", "program": "dft", "energy_above_hull_meV_per_atom": 17, "magnetic_order": "none"}, "notes_on_the_results": {"notes": ["Where the asymmetry is near 1, Vzz's sign and axis say little."]}, "run_times": {"this_property": ["r²SCAN+rVV10 single point with electric field gradients (6 atoms, 150 k-points): 16 s on 4 vCPUs (Intel Xeon)."]}}